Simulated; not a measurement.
{"formula": "Ni3Pt2Al4", "space_group": "C2/m", "property": "optical response and colour of a metal", "method": {"name": "r²SCAN", "program": "dft", "known_error": "In our tests on 21 metals, its reflectance near 633 nm missed the measured one by 4 percentage points in the median, but by 19 to 28 in copper, TiN and AuAl₂, and in an earlier test by 38 in VN."}, "notes": ["The spectrum is that of independent particles, without local fields or spin–orbit coupling. The free electrons' damping isn't calculated, but taken as 0.1 eV. The transitions between bands are smeared by 0.1 eV, and their lifetimes, which would smooth peaks and dips, are left out.", "A reflectance is a flat surface's at normal incidence, and the colour is that of its mirror reflection in daylight. They and ε are means over polarisations. The film is free-standing and has that mean ε, and the sunlight is AM1.5G. The sphere is far smaller than the wavelength, and a value for a range is a mean over photon energy.", "The lowest plasmon is taken as the first energy at which ε₁ rises through zero with an ε₂ under 2, or under 5 if that zero is sharp. The strongest peak of energy loss can lie far higher. Over 8 eV ε₁ often grazes zero, so the plasmon can be many eV wide, and another zero could have counted. Its energy hasn't been tested against measurement."], "structure": {"cell": {"a": 7.773, "b": 3.87, "c": 7.83, "beta": 100.87}, "sites": [["Ni", "2a", 0, 0, 0], ["Ni", "4i", 0.3429, 0, 0.4331], ["Pt", "4i", 0.3246, 0, 0.7837], ["Al", "4i", 0.0201, 0, 0.3419], ["Al", "4i", 0.3413, 0, 0.1125]], "relaxed_in": "r²SCAN", "starting_structure": "a calculated one from the Alexandria database"}, "values": {"unscreened_plasma_energy_of_free_electrons_eV": 5.5, "least_unscreened_plasma_energy_over_polarisations_eV": 4.73, "polarisation_of_plasmon_and_onset": "in the direction in which the crystal conducts best", "lowest_plasmon_eV": 19.55, "interband_onset_eV": null, "reflectance_percent": {"450 nm": 43, "550 nm": 49, "633 nm": 55, "650 nm": 56}, "permittivity_at_633_nm": {"ε1": -4.5, "ε2": 13}, "interband_ε2": {"0.5 eV": 57, "0.75 eV": 39, "1 eV": 30, "1.25 eV": 19, "1.5 eV": 16, "2 eV": 13, "3 eV": 10, "5 eV": 7.6}, "plasmonic_quality_−ε1/ε2_at_633_nm": 0.34, "colour_CIELAB": {"L*": 76, "a*": 3, "b*": 7, "C*": 7}, "sunlight_absorbed_by_an_opaque_piece_percent": 39, "daylight_through_a_10_nm_film_percent": 35, "width_of_hyperbolic_range_eV": 0.0, "absorption_of_a_small_sphere_in_water_um2_per_um3": {"400 to 700 nm": 20, "700 to 1350 nm": 6.2}, "mean_interband_ε2_from_800_to_2500_nm": 30}, "ground_state": {"method": "r²SCAN", "program": "dft", "energy_above_hull_meV_per_atom": 69, "magnetic_order": "none"}, "notes_on_the_results": {"notes": ["The free electrons' plasma energy is 5.50 eV (6.8 at 19° from a, 4.8 along b and 4.7 at 30° from c). The plasmon is given for light polarised in the direction in which the crystal conducts best. That polarisation's ε₁ first rises through zero at 4.46 eV, but with an ε₂ of 7.6 that is too damped to count as a plasmon. The lowest zero that is sharp, or has little loss, is the plasmon at 19.55 eV.", "For light polarised in the direction in which the crystal conducts best, the ε₂ of the transitions between bands is already over 1 at 0.3 eV, the lowest energy that is looked at, so no onset is given. A clear window, in which it stays under 1 just above the plasmon, is looked for only where the plasmon lies under 5 eV.", "At 633 nm, by axis, ε is −10 + 14i at 35° from a, −2.2 + 12i at 45° from c and −1.2 + 15i along b. Depending on the polarisation, the reflectance runs from 49 to 66%, a contrast of 17 points.", "The absorption of a small sphere of it in water has no strong, clear peak between 0.5 and 5 eV, but rises to 48 μm² per μm³ by 5 eV. The sphere's plasmon needs ε₁ near −3.5 and a small ε₂.", "From 2.13 eV to 3.71 eV, ε₁ is negative for one polarisation and positive for another, and that is the widest of several such stretches. But to count as hyperbolic it has to be larger in size than ε₂ in both, and no such range is 0.05 eV wide. Within that stretch it comes nearest at 2.65 eV, where ε is −3.1 + 11i at 33° from a and 2.7 + 9.6i at 44° from c."]}, "run_times": {"this_property": ["r²SCAN single point with independent-particle optics (9 atoms, 576 k-points, 144-point k-mesh for the optics, 115 bands, k·p interpolation between the k-points): 3.5 min on 4 vCPUs (Intel Xeon)."]}}